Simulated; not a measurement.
{"formula": "NaAgSnBr4", "space_group": "Imma", "property": "relaxed structure and formation energy", "method": {"name": "r²SCAN+rVV10", "program": "dft"}, "notes": ["A learned potential took the relaxation's first steps, and DFT finished it. No distortion of lower symmetry was looked for, except any that an order of spins or orbitals brings, so the crystal may be unstable against one.", "The values with spin–orbit coupling rest on a further run, with no atom moved. All the others leave it out.", "The hull is built from a list of measured and predicted phases of these elements, in the same method. Most of those were relaxed by a learned potential and then loosely by DFT, which in a few left the potential's cell as it was.", "In our tests the cohesive energies of 22 transition metals missed by 0.4 eV per atom on average, and a compound carries its elements' errors in proportion.", "A label such as Br1 counts that element's sites, in the structure's order.", "The formation energy is relative to bcc Na, fcc Ag, grey Sn and solid Br₂.", "Our list of phases has no other structure of this formula, so none was compared.", "r²SCAN+rVV10 puts Cu's and Ag's filled d levels too high, so such a compound's gap is typically 1 to 2 eV too narrow, and can close."], "values": {"formation_energy_eV_per_atom": -0.95, "energy_above_hull_meV_per_atom": 45, "cohesive_energy_eV_per_atom": 2.91, "band_gap_eV": 2.54, "gap_is_direct": false, "least_direct_gap_eV": 2.68, "density_g_per_cm3": 4.38, "volume_Å3_per_atom": 30.81, "magnetic_order": "none", "formation_energy_with_spin_orbit_eV_per_atom": -0.942, "band_gap_with_spin_orbit_eV": 2.49, "least_direct_gap_with_spin_orbit_eV": 2.62, "dimensions_of_bonding": 3, "is_polar": false, "nearest_neighbours_Å": {"Ag–Br": 2.64, "Na–Br": 2.9, "Sn–Br": 2.95}, "neighbours": {"Na": "6 Br (4 at 2.90 and 2 at 2.97 Å) [NaBr₆ octahedron]", "Ag": "4 Br (2 at 2.64 and 2 at 2.75 Å) [AgBr₄ tetrahedron, angles 101 to 124°]", "Sn": "6 Br (2 at 2.95 and 4 at 3.00 Å) [SnBr₆ octahedron]", "Br1": "1 Ag at 2.64 Å, 2 Na at 2.90 Å and 1 Sn at 2.95 Å", "Br2": "1 Ag at 2.75 Å, 1 Na at 2.97 Å and 2 Sn at 3.00 Å"}, "lowest_mixture_of_other_formulas": [{"formula": "SnBr2", "space_group": "Pnma", "share_of_atoms": 0.429, "formation_energy_eV_per_atom": -0.832, "structure_is_from": "the Materials Project"}, {"formula": "AgBr", "space_group": "Fm-3m", "share_of_atoms": 0.286, "formation_energy_eV_per_atom": -0.436, "structure_is_from": "the Materials Project"}, {"formula": "NaBr", "space_group": "Fm-3m", "share_of_atoms": 0.286, "formation_energy_eV_per_atom": -1.8, "structure_is_from": "the Materials Project"}], "energy_above_that_mixture_meV_per_atom": 45}, "structure": {"cell": {"a": 8.369, "b": 8.677, "c": 11.882}, "sites": [["Na", "4c", 0.25, 0.25, 0.25], ["Ag", "4e", 0, 0.25, 0.6472], ["Sn", "4a", 0, 0, 0], ["Br", "8h", 0, 0.0184, 0.2481], ["Br", "8i", 0.2475, 0.25, 0.0004]], "relaxed_in": "r²SCAN+rVV10", "before_relaxation": {"source": "a calculated one from the Alexandria database", "space_group": "Imma", "cell": {"a": 8.589, "b": 8.71, "c": 12.248}, "sites": [["Na", "4c", 0.25, 0.25, 0.25], ["Ag", "4e", 0, 0.25, 0.6411], ["Sn", "4a", 0, 0, 0], ["Br", "8h", 0, 0.014, 0.2436], ["Br", "8i", 0.2465, 0.25, 0.0018]]}}, "notes_on_the_results": {"notes": ["Through its 6 Br, Na shares edges with 2 Na and 4 Sn, and corners with 6 Ag. Through its 4 Br, Ag shares corners with 6 Na and 6 Sn. Through its 6 Br, Sn shares edges with 4 Na and 2 Sn, and corners with 6 Ag.", "No moments survive from a start with parallel spins.", "The band gap is indirect, from a point near k = (0.2, 0.2, 1) to the zone-boundary point k = (0.5, 0, 0.5). The least direct gap lies at the zone-boundary point k = (0.5, 0, 0.5). Here k is in the reciprocal axes of the conventional cell."], "on_the_method": {"known_error": "On compounds with a large volume per atom in our tests, it missed measured formation enthalpies by 0.06 eV per atom and volumes by 1.7% on average. Its competing phases and elements may have used any of our builds. Put on one zero, their energies agreed within 0.13 meV per atom in nine of ten, but about one magnetic run in fifty ended in another state."}}, "run_times": {"relaxation_and_ground_state": ["The learned potential PET-MAD, first guess at the structure, which DFT may not use (14 atoms): 15 s on 4 vCPUs (Intel Xeon).", "r²SCAN+rVV10 single point, 2 runs (14 atoms): 11 s (16 k-points) and 22 s (3×3×3 k-mesh, spin-polarised) on 4 vCPUs (Intel Xeon).", "r²SCAN+rVV10 single point (14 atoms, 108 k-points): 8 s on 16 vCPUs (Intel Xeon).", "r²SCAN+rVV10 relaxation (14 atoms, 3×3×3 k-mesh, 6 steps): 9 s on 16 vCPUs (Intel Xeon).", "r²SCAN+rVV10 single point with band energies, 3 runs (14 atoms, 3×3×3 k-mesh): from 8 s (bands at 28 k-points) to 15 s (bands at 30 k-points) on 16 vCPUs (Intel Xeon), summing to 35 s.", "r²SCAN+rVV10+SOC single point with band energies (14 atoms, 16 k-points, bands at 9 k-points): 15 s on 16 vCPUs (Intel Xeon).", "Together these used 21 vCPU-minutes."]}}